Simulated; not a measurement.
{"formula": "Sr2Pd4Sb3As", "space_group": "P-4m2", "property": "plasma frequency and Fermi velocity", "method": {"name": "r²SCAN", "program": "The DFT code and BoltzTraP2 26.3.1", "known_error": "In our tests on 28 metals, its plasma frequencies missed the measured ones by 13% in the median and were mostly too high, most of all in the magnets Fe and FeSn, at 1.7 and 2.6 times the measured."}, "notes": ["BoltzTraP2 interpolated the bands from 228 irreducible k-points. The sums over the Fermi surface are at 300 K, without spin–orbit coupling. The plasma frequency is Drude's, unscreened. All electrons are taken to have one mean free path λ, which isn't calculated. Correlations that make electrons heavier are left out."], "values": {"plasma_frequency_eV": 3.95, "rms_fermi_velocity_1e5_m_per_s": 5.63, "resistivity_times_mean_free_path_1e-16_ohm_m2": 19.9, "lowest_plasma_frequency_eV": 2.2, "highest_plasma_frequency_eV": 4.59, "resistivity_times_mean_free_path_along_best_axis_1e-16_ohm_m2": 15.1, "resistivity_times_mean_free_path_along_worst_axis_1e-16_ohm_m2": 53.4}, "structure": {"cell": {"a": 4.637, "c": 10.539}, "sites": [["Sr", "2g", 0, 0.5, 0.2516], ["Pd", "1a", 0, 0, 0], ["Pd", "1b", 0.5, 0.5, 0], ["Pd", "2g", 0, 0.5, 0.6191], ["Sb", "1c", 0.5, 0.5, 0.5], ["Sb", "2g", 0, 0.5, 0.8698], ["As", "1d", 0, 0, 0.5]], "relaxed_in": "r²SCAN", "starting_structure": "a calculated one from the Alexandria database"}, "ground_state": {"method": "r²SCAN", "program": "dft", "energy_above_hull_meV_per_atom": 12, "magnetic_order": "none"}, "notes_on_the_results": {"notes": ["The plasma frequency is 4.59 eV in the ab plane and 2.20 along c, with a root mean square of 3.95. On their own k-mesh, these sums have 0.43 states per eV and atom at the Fermi level.", "The resistivity times λ is 15.1 × 10⁻¹⁶ Ω m² in the ab plane and 53.4 along c, with a harmonic mean of 19.9."]}, "run_times": {"this_property": ["r²SCAN single point with band energies (10 atoms, 196 k-points, bands at 40 k-points): 28 s on 4 vCPUs (AMD EPYC).", "r²SCAN single point with band energies, 4 runs (10 atoms, 196 k-points): from 18 s (bands at 105 k-points) to 39 s (bands at 320 k-points) on 16 vCPUs (AMD EPYC), summing to 2.0 min.", "BoltzTraP2, band interpolation and Boltzmann transport, 3 runs (10 atoms): from 5 s (5 bands, 40 irreducible k-points) to 9 s (5 bands, 228 irreducible k-points) on 4 vCPUs (AMD EPYC), summing to 23 s.", "Together these used 36 vCPU-minutes."]}}